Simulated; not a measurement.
{"formula": "Ti2Co2Sn", "space_group": "Cmmm", "property": "relaxed structure and formation energy", "method": {"name": "r²SCAN", "program": "dft", "known_error": "On magnetic metals in our tests, it missed measured formation enthalpies by 0.08 eV per atom and volumes by 2% on average. Its competing phases and elements may have used any of our builds. Put on one zero, their energies agreed within 0.13 meV per atom in nine of ten, but about one magnetic run in fifty ended in another state."}, "notes": ["A learned potential took the relaxation's first steps, and DFT finished it. No distortion of lower symmetry was looked for, except any that an order of spins or orbitals brings, so the crystal may be unstable against one.", "The values with spin–orbit coupling rest on a further run, with no atom moved and the spins started along c. All the others leave it out.", "The hull is built from a list of measured and predicted phases of these elements, in the same method. Most of those were relaxed by a learned potential and then loosely by DFT, which in a few left the potential's cell as it was.", "In our tests the cohesive energies of 22 transition metals missed by 0.4 eV per atom on average, and a compound carries its elements' errors in proportion.", "The states at the Fermi level are averaged over about 0.1 eV.", "The formation energy is relative to ω-Ti (lower in r²SCAN than its usual form), ferromagnetic fcc Co (lower in r²SCAN than its usual form) and grey Sn.", "r²SCAN puts the magnetic metals Cr, Fe and Co too low in energy beside many of their compounds, so one that has been made can seem unstable, most of all where that element is among its competing phases. In our tests, the formation energies of CoSb, Co₂P, Zr₂Co, HfCo₂, FeGe, FeSi and Cr₃Si lay about 0.1 to 0.2 eV per atom above measured ones, but those of Pt's alloys with Cr or Fe (CrPt₃, FePt, FePt₃ and Fe₃Pt) lay about as far below. r²SCAN puts grey tin, the reference for Sn, about 0.1 eV per atom too far below white tin, the metal (against the real difference in Mehl et al., arXiv:2010.07168). So a metal's formation energy can be about 0.1 eV too high for each Sn atom, as our fit to measured intermetallics also finds, with a wide scatter. That changes its energy above the hull only where elemental Sn is a competing phase.", "r²SCAN can give a metal moments that are too large, or that the real one lacks, and can choose the wrong order."], "values": {"formation_energy_eV_per_atom": -0.266, "energy_above_hull_meV_per_atom": 128, "cohesive_energy_eV_per_atom": 4.68, "band_gap_eV": 0.0, "states_at_fermi_level_per_eV_per_atom": 0.6, "unenhanced_sommerfeld_coefficient_mJ_per_K2_per_mol_of_atoms": 1.41, "density_g_per_cm3": 7.12, "volume_Å3_per_atom": 15.49, "magnetic_order": "antiferromagnetic", "kind_of_order_is_decided_in_this_method": true, "net_moment_μB_per_formula_unit": 0.0, "formation_energy_with_spin_orbit_eV_per_atom": -0.267, "band_gap_with_spin_orbit_eV": 0.0, "states_at_fermi_level_with_spin_orbit_per_eV_per_atom": 0.59, "dimensions_of_bonding": 3, "is_polar": false, "nearest_neighbours_Å": {"Co–Co": 2.5, "Co–Sn": 2.51, "Ti–Co": 2.52}, "neighbours": {"Ti": "6 Co (4 at 2.52 and 2 at 2.54 Å), 4 Ti (2 at 3.01 and 2 at 3.21 Å) and 4 Sn at 3.19 Å", "Co": "2 Co at 2.50 Å, 1 Sn at 2.51 Å and 6 Ti (4 at 2.52 and 2 at 2.54 Å)", "Sn": "2 Co at 2.51 Å (180° apart), 2 Sn at 3.01 Å and 8 Ti at 3.19 Å [distorted cuboctahedron]"}, "lowest_mixture_of_other_formulas": [{"formula": "Ti2Co3Sn", "space_group": "P-3m1", "share_of_atoms": 0.654, "formation_energy_eV_per_atom": -0.391, "structure_is_from": "Alexandria"}, {"formula": "Ti6Sn5", "space_group": "P6_3/mmc", "share_of_atoms": 0.2, "formation_energy_eV_per_atom": -0.397, "structure_is_from": "the Materials Project"}, {"formula": "TiCo", "space_group": "Pm-3m", "share_of_atoms": 0.145, "formation_energy_eV_per_atom": -0.408, "structure_is_from": "the Materials Project"}], "energy_above_that_mixture_meV_per_atom": 128}, "structure": {"cell": {"a": 3.911, "b": 13.155, "c": 3.011}, "sites": [["Ti", "4i", 0, 0.1534, 0], ["Co", "4j", 0, 0.3091, 0.5], ["Sn", "2c", 0.5, 0, 0.5]], "relaxed_in": "r²SCAN", "before_relaxation": {"source": "a calculated one from the Alexandria database", "space_group": "Cmmm", "cell": {"a": 3.861, "b": 13.295, "c": 3.043}, "sites": [["Ti", "4i", 0, 0.1545, 0], ["Co", "4j", 0, 0.3098, 0.5], ["Sn", "2c", 0.5, 0, 0.5]]}}, "notes_on_the_results": {"notes": ["Another structure of this formula, one from Alexandria in space group P4/mbm, lies 42 meV per atom below the crystal. That structure has a formation energy of −0.309 eV per atom and 14.8 Å³ per atom, and is listed with 10 atoms in its primitive cell. On its own mesh of k-points, that structure's gap is zero in r²SCAN."]}, "run_times": {"relaxation_and_ground_state": ["The learned potential PET-OMat, first guess at the structure, which DFT may not use (5 atoms): 7 s on 4 vCPUs (Intel Xeon).", "r²SCAN single point, 20 runs: from 10 s (5 atoms, 120 k-points, spin-polarised) to 64 s (10 atoms, 320 k-points, spin-polarised, light settings) on 4 vCPUs (Intel Xeon), summing to 10 min.", "r²SCAN single point, 14 runs (spin-polarised): from 7 s (10 atoms, 336 k-points, light settings) to 31 s (10 atoms, 378 k-points, light settings) on 16 vCPUs, summing to 4.2 min.", "r²SCAN relaxation, 4 runs (spin-polarised): from 12 s (10 atoms, 594 k-points, 4 steps) to 18 s (10 atoms, 252 k-points, 5 steps) on 16 vCPUs, summing to 63 s.", "r²SCAN single point with band energies (10 atoms, 594 k-points, bands at 272 k-points, spin-polarised): 28 s on 16 vCPUs (Intel Xeon).", "r²SCAN single point with density of states (10 atoms, 144 k-points, 1,152-point k-mesh for the density of states, spin-polarised): 21 s on 16 vCPUs (Intel Xeon).", "r²SCAN+SOC single point with density of states (10 atoms, 144 k-points, 1,152-point k-mesh for the density of states): 35 s on 16 vCPUs (AMD EPYC).", "Together these used 2.5 vCPU-hours."]}}